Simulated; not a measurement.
{"formula": "Cs2Ce3S6", "space_group": "C2/m", "property": "relaxed structure and formation energy", "method": {"name": "r²SCAN+rVV10", "program": "dft", "known_error": "On compounds with a large volume per atom in our tests, it missed measured formation enthalpies by 0.06 eV per atom and volumes by 1.7% on average. Its competing phases and elements may have used any of our builds. Put on one zero, their energies agreed within 0.13 meV per atom in nine of ten, but about one magnetic run in fifty ended in another state."}, "notes": ["A learned potential took the relaxation's first steps, and DFT finished it. No distortion of lower symmetry was looked for, except any that an order of spins or orbitals brings, so the crystal may be unstable against one.", "The hull is built from a list of measured and predicted phases of these elements, in the same method. Most of those were relaxed by a learned potential and then loosely by DFT, which in a few left the potential's cell as it was.", "The states at the Fermi level are averaged over about 0.1 eV.", "A label such as Ce1 counts that element's sites, in the structure's order.", "The formation energy is relative to bcc Cs, fcc Ce and orthorhombic S₈.", "Our list of phases has no other structure of this formula, so none was compared.", "r²SCAN leaves the 4f electron of trivalent Ce at the Fermi level, which can make an insulator a metal. A partly filled 4f shell has several states in r²SCAN, and a calculation can end in one that is up to 0.1 eV per atom above the lowest.", "r²SCAN+rVV10 can give a metal moments that are too large, or that the real one lacks, and can choose the wrong order.", "The moment on Ce is the spin alone, without the orbital moment, which opposes the spin and is usually larger."], "caution": "Some of these results are doubtful; see the notes after them.", "structure": {"cell": {"a": 7.222, "b": 12.505, "c": 8.466, "beta": 106.46}, "sites": [["Cs", "4g", 0, 0.167, 0], ["Ce", "2c", 0, 0, 0.5], ["Ce", "4h", 0, 0.3341, 0.5], ["S", "4i", 0.2714, 0, 0.3199], ["S", "8j", 0.2252, 0.1678, 0.6795]], "relaxed_in": "r²SCAN+rVV10", "before_relaxation": {"source": "a calculated one from the Alexandria database", "space_group": "C2/m", "cell": {"a": 7.269, "b": 12.589, "c": 8.535, "beta": 106.47}, "sites": [["Cs", "4g", 0, 0.1667, 0], ["Ce", "2c", 0, 0, 0.5], ["Ce", "4h", 0, 0.334, 0.5], ["S", "4i", 0.2717, 0, 0.3231], ["S", "8j", 0.2242, 0.1679, 0.6766]]}}, "values": {"formation_energy_eV_per_atom": -2.113, "energy_above_hull_meV_per_atom": 10, "cohesive_energy_eV_per_atom": 5.12, "band_gap_eV": 0.0, "states_at_fermi_level_per_eV_per_atom": 1.26, "unenhanced_sommerfeld_coefficient_mJ_per_K2_per_mol_of_atoms": 2.97, "density_g_per_cm3": 3.98, "volume_Å3_per_atom": 33.33, "magnetic_order": "ferromagnetic", "kind_of_order_is_decided_in_this_method": false, "net_moment_μB_per_formula_unit": 2.0, "dimensions_of_bonding": 3, "is_polar": false, "nearest_neighbours_Å": {"Ce–S": 2.8, "Cs–S": 3.54}, "neighbours": {"Cs": "6 S at 3.54 Å", "Ce1": "6 S (2 at 2.80 and 4 at 2.82 Å) [CeS₆ octahedron, angles 84 to 96°]", "Ce2": "6 S (2 at 2.81 and 4 at 2.82 Å) [CeS₆ octahedron, angles 84 to 96°]", "S1": "3 Ce (1 at 2.80 and 2 at 2.82 Å) and 2 Cs at 3.54 Å", "S2": "3 Ce (1 at 2.81 and 2 at 2.82 Å) and 2 Cs at 3.54 Å"}, "lowest_mixture_of_other_formulas": [{"formula": "CsCeS2", "space_group": "P6_3/mmc", "share_of_atoms": 0.675, "formation_energy_eV_per_atom": -2.132, "structure_is_by_analogy": true}, {"formula": "Ce3S5", "space_group": "Pnma", "share_of_atoms": 0.208, "formation_energy_eV_per_atom": -2.321, "structure_is_by_analogy": true}, {"formula": "CsCe2S6", "space_group": "Amm2", "share_of_atoms": 0.117, "formation_energy_eV_per_atom": -1.72, "structure_is_by_analogy": true}], "energy_above_that_mixture_meV_per_atom": 10}, "notes_on_the_results": {"notes": ["Through its 6 S, each Ce shares edges with 6 Ce. That count leaves out Cs.", "The relaxed crystal is itself among the listed phases, one from Alexandria.", "The magnetic order is undecided, since the lowest states are too close to rank with confidence."]}, "run_times": {"relaxation_and_ground_state": ["The learned potential PET-MAD, first guess at the structure, which DFT may not use (11 atoms): 15 s on 4 vCPUs (Intel Xeon).", "r²SCAN+rVV10 single point (11 atoms, 24 k-points, spin-polarised): 30 s on 4 vCPUs (Intel Xeon).", "r²SCAN+rVV10 single point, 23 runs: from 10 s (11 atoms, 100 k-points, light settings) to 70 s (22 atoms, 147 k-points, spin-polarised) on 16 vCPUs, summing to 10 min.", "r²SCAN+rVV10 relaxation (11 atoms, 100 k-points, spin-polarised, 4 steps): 17 s on 16 vCPUs (AMD EPYC).", "r²SCAN+rVV10 single point with band energies, 3 runs (11 atoms, 294 k-points, spin-polarised): from 36 s (bands at 196 k-points) to 47 s (bands at 78 k-points) on 16 vCPUs, summing to 2.1 min.", "Together these used 3.4 vCPU-hours."]}}